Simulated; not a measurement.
{"formula": "Y3RhIrPtZn3", "space_group": "P-6", "property": "plasma frequency and Fermi velocity", "method": {"name": "r²SCAN", "program": "The DFT code and BoltzTraP2 26.3.1", "known_error": "In our tests on 28 metals, its plasma frequencies missed the measured ones by 13% in the median and were mostly too high, most of all in the magnets Fe and FeSn, at 1.7 and 2.6 times the measured."}, "notes": ["BoltzTraP2 interpolated the bands from 377 irreducible k-points. The sums over the Fermi surface are at 300 K, without spin–orbit coupling. The plasma frequency is Drude's, unscreened. All electrons are taken to have one mean free path λ, which isn't calculated. Correlations that make electrons heavier are left out."], "structure": {"cell": {"a": 7.154, "c": 3.872}, "sites": [["Y", "3j", 0.0063, 0.4076, 0], ["Rh", "1a", 0, 0, 0], ["Ir", "1d", "1/3", "2/3", 0.5], ["Pt", "1f", "2/3", "1/3", 0.5], ["Zn", "3k", 0.0039, 0.7571, 0.5]], "relaxed_in": "r²SCAN", "starting_structure": "a calculated one from the Open Quantum Materials Database"}, "values": {"plasma_frequency_eV": 3.71, "rms_fermi_velocity_1e5_m_per_s": 4.17, "resistivity_times_mean_free_path_1e-16_ohm_m2": 16.2, "lowest_plasma_frequency_eV": 3.54, "highest_plasma_frequency_eV": 4.03, "resistivity_times_mean_free_path_along_best_axis_1e-16_ohm_m2": 12.7, "resistivity_times_mean_free_path_along_worst_axis_1e-16_ohm_m2": 18.9}, "ground_state": {"method": "r²SCAN", "program": "dft", "energy_above_hull_meV_per_atom": 6, "magnetic_order": "none"}, "notes_on_the_results": {"notes": ["The plasma frequency is 3.54 eV in the ab plane and 4.03 along c, with a root mean square of 3.71. On their own k-mesh, these sums have 0.58 states per eV and atom at the Fermi level.", "The resistivity times λ is 18.9 × 10⁻¹⁶ Ω m² in the ab plane and 12.7 along c, with a harmonic mean of 16.2."]}, "run_times": {"this_property": ["r²SCAN single point with band energies (9 atoms, 360 k-points, bands at 63 k-points): 31 s on 4 vCPUs (AMD EPYC).", "r²SCAN single point with band energies, 4 runs (9 atoms, 360 k-points): from 17 s (bands at 135 k-points) to 25 s (bands at 320 k-points) on 16 vCPUs (AMD EPYC), summing to 84 s.", "BoltzTraP2, band interpolation and Boltzmann transport, 3 runs (9 atoms, 6 bands): from 6 s (63 irreducible k-points) to 6 s (377 irreducible k-points) on 4 vCPUs (AMD EPYC), summing to 18 s.", "Together these used 26 vCPU-minutes."]}}